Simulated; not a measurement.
{"formula": "ZrGeF6", "space_group": "Fm-3m", "property": "relaxed structure and formation energy", "method": {"name": "r²SCAN", "program": "dft", "known_error": "On oxides and halides in our tests, it missed measured formation enthalpies by 0.07 eV per atom and volumes by 1% on average. Its competing phases and elements may have used any of our builds. Put on one zero, their energies agreed within 0.13 meV per atom in nine of ten, but about one magnetic run in fifty ended in another state."}, "notes": ["A learned potential took the relaxation's first steps, and DFT finished it. No distortion of lower symmetry was looked for, except any that an order of spins or orbitals brings, so the crystal may be unstable against one.", "The hull is built from a list of measured and predicted phases of these elements, in the same method. Most of those were relaxed by a learned potential and then loosely by DFT, which in a few left the potential's cell as it was.", "In our tests the cohesive energies of 22 transition metals missed by 0.4 eV per atom on average, and a compound carries its elements' errors in proportion.", "The formation energy is relative to ω-Zr (lower in r²SCAN than its usual form), diamond Ge and F₂ molecules.", "The gap of a halide in r²SCAN is typically 25 to 35% too narrow, by our tests."], "structure": {"cell": {"a": 8.504}, "sites": [["Zr", "4a", 0, 0, 0], ["Ge", "4b", 0.5, 0.5, 0.5], ["F", "24e", 0.2371, 0, 0]], "relaxed_in": "r²SCAN", "before_relaxation": {"source": "a calculated one from the Alexandria database", "space_group": "Fm-3m", "cell": {"a": 8.594}, "sites": [["Zr", "4a", 0, 0, 0], ["Ge", "4b", 0.5, 0.5, 0.5], ["F", "24e", 0.2379, 0, 0]]}}, "values": {"formation_energy_eV_per_atom": -3.229, "energy_above_hull_meV_per_atom": 119, "cohesive_energy_eV_per_atom": 5.08, "band_gap_eV": 4.85, "gap_is_direct": true, "least_direct_gap_eV": 4.85, "density_g_per_cm3": 3.0, "volume_Å3_per_atom": 19.22, "magnetic_order": "none", "dimensions_of_bonding": 3, "is_polar": false, "nearest_neighbours_Å": {"Zr–F": 2.02, "Ge–F": 2.24}, "neighbours": {"Zr": "6 F at 2.02 Å [ZrF₆ octahedron]", "Ge": "6 F at 2.24 Å [GeF₆ octahedron]", "F": "1 Zr at 2.02 Å and 1 Ge at 2.24 Å (Zr–F–Ge 180°)"}, "lowest_mixture_of_other_formulas": [{"formula": "ZrF4", "space_group": "P2_1/c", "share_of_atoms": 0.625, "formation_energy_eV_per_atom": -4.045, "structure_is_from": "the Materials Project"}, {"formula": "Ge5F12", "space_group": "P2_1/c", "share_of_atoms": 0.354, "formation_energy_eV_per_atom": -2.316, "structure_is_from": "the Materials Project"}, {"formula": "Ge", "share_of_atoms": 0.021}], "energy_above_that_mixture_meV_per_atom": 119}, "notes_on_the_results": {"notes": ["Through its 6 F, Zr shares corners with 6 Ge. Through its 6 F, Ge shares corners with 6 Zr.", "Another structure of this formula, one built by analogy with a form of ZrSnF₆, in space group P2/c, lies 106 meV per atom below the crystal. That structure has a formation energy of −3.335 eV per atom and 13.7 Å³ per atom, and is listed with 16 atoms in its primitive cell. On its own mesh of k-points, that structure's gap is 4.9 eV in r²SCAN.", "No moments survive from a start with parallel spins.", "The band gap is direct, at L."]}, "run_times": {"relaxation_and_ground_state": ["The learned potential PET-MAD, first guess at the structure, which DFT may not use (8 atoms): 15 s on 4 vCPUs (Intel Xeon).", "r²SCAN single point (8 atoms, 4×4×4 k-mesh, spin-polarised): 8 s on 4 vCPUs (AMD EPYC).", "r²SCAN relaxation, 2 runs (8 atoms): 8 s (6×6×6 k-mesh, 2 steps) and 11 s (4×4×4 k-mesh, 6 steps) on 4 vCPUs (AMD EPYC).", "r²SCAN single point with band energies, 3 runs (8 atoms, 4×4×4 k-mesh): from 4 s (bands at 7 k-points) to 6 s (bands at 12 k-points) on 4 vCPUs (AMD EPYC), summing to 16 s.", "Together these used 3.9 vCPU-minutes."]}}